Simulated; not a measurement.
{"formula": "InAl2P3", "space_group": "Cc", "property": "point defect", "of": {"defect": "Si on Al's site", "site": ["Al", "4a", 0.0002, 0.4172, 1]}, "method": {"name": "r²SCAN supercell at one k-point, searched from several starting structures in PBEsol, corrected for its size, and set against HSE06's band edges", "program": "VASP 6.6.1, with our DFT code for the band edges and the permittivity, and pydefect 0.10.1 for the correction", "known_error": "Twenty donors' levels were 0.15 eV from measured ones on average, but the seven deeper than 0.1 eV were 0.4 off and the worst 1.4; formation energies were 0.5 eV off for Schottky and Frenkel pairs, nearly all in halides, and a like calculation of neutral oxygen vacancies was 0.8 eV off."}, "notes": ["Charges from +1 to −1 were calculated, in a supercell of 48 atoms whose images lie 10.5 Å apart. There, at one mean-value k-point, away from Γ, VASP relaxed eleven defect structures with PBEsol, and then, with r²SCAN, the best at each charge that the defect held. A relaxation stops, often at its first step in the second functional, once it is predicted to gain under 4 meV more in the first or 8 meV in the second, and that gain is counted. One that runs out of steps may have up to 50 meV left. The size correction (after Kumagai and Oba) uses a static permittivity of 10.4 to 10.5 by axis. Of two sites it is on the one that is lowest at a charge of +1, by 0.04 eV in PBEsol. Its other charges were started only there, and on another site its levels may differ.", "Only the nearest neighbours are listed, so longer bonds may be left out.", "The remaining notes are on the crystal's structure and ground state.", "The gap in r²SCAN is typically 20 to 30% too narrow, by our tests."], "caution": "Some of these results are doubtful; see the notes after them.", "structure": {"cell": {"a": 6.87, "b": 11.917, "c": 6.865, "beta": 109.34}, "sites": [["In", "4a", 0, 0.0863, 0], ["Al", "4a", 0.0002, 0.4172, 1], ["Al", "4a", 0.0007, 0.2535, 0.5006], ["P", "4a", 0.1067, 0.4179, 0.3672], ["P", "4a", 0.1331, 0.2609, 0.869], ["P", "4a", 0.137, 0.093, 0.3906]], "relaxed_in": "r²SCAN", "starting_structure": "a calculated one from the Alexandria database"}, "values": {"host_band_gap_eV": 2.32, "stable_charges": [1, 0], "transition_levels": [{"charges": "+1/0", "above_valence_band_eV": 2.28, "below_conduction_band_eV": 0.04, "kind": "shallow donor"}], "formation_energy_with_fermi_level_at_valence_band_top_eV": {"+1": -1.15, "0": 1.13}, "formation_energy_with_fermi_level_in_mid_gap_eV": 0.01, "growth_for_these_energies": {"favours_the_defect": "most", "chemical_potentials_from_elements_at_0_K_eV": {"Si": 0.0, "Al": -1.13}, "in_equilibrium_with": ["solid AlP from the Materials Project", "solid SiP from the Materials Project"]}}, "ground_state": {"method": "r²SCAN", "program": "our DFT code", "energy_above_hull_meV_per_atom": 3, "magnetic_order": "none"}, "notes_on_the_results": {"notes": ["Aligned by the mean electrostatic potential, HSE06's valence-band top lies 0.29 eV below r²SCAN's, and its conduction-band bottom 0.06 eV above r²SCAN's, whose gap is 1.96 eV with the supercell's settings. Unless it is said below, a deep level stays put while those edges move, so its depth changes by that edge's shift.", "The level (+1/0) is shallow: no deeper state of its electron was found by a search that began in PBEsol, and a hydrogen-like model with a calculated band mass of 0.35 free-electron masses binds it by roughly 0.043 eV.", "At a charge of +1, it has 4 P at 2.27 to 2.31 Å, where Al had 4 P at 2.37 Å.", "These energies put the crystal 3 meV per atom above its competing phases of other formulas, which is within the functional's error, so it is taken as level with them, which narrows the chemical potentials' range or fixes them.", "With the Fermi level at the valence-band top, the formation energy is 3.92 eV at a charge of −1. By these runs that charge is never stable, and in a larger cell the defect may not keep it.", "With the Fermi level less than 1.15 eV above the valence-band top its energy is below zero, so it would form until it had pushed the Fermi level back."]}, "run_times": {"this_property": ["Our DFT code, r²SCAN single point (12 atoms, 36 k-points): 9 s on 4 vCPUs (Intel Xeon 6975P-C).", "Our DFT code, HSE06 single point (12 atoms, 36 k-points): 42 s on 16 vCPUs (AMD EPYC).", "Our DFT code, r²SCAN single point with band energies (12 atoms, 80 k-points, bands at 4 k-points): 13 s on 4 vCPUs (Intel Xeon Platinum 8375C).", "Our DFT code, r²SCAN DFPT Γ-point phonons, permittivity and Born charges with their ground state (12 atoms, 4×4×4 k-mesh, 6×6×6 k-mesh for the density and further k-points of its own for the field's response): 7 s on one H100 GPU.", "pydefect, finite-size charge corrections, 11 runs: 2 to 3 s each on 4 vCPUs, summing to 23 s.", "Its runs, timed or not, include those on the perfect crystal, and any on an element, but not those behind its hull of competing phases."]}}